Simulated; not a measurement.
{"material": "amorphous SiO₂/largely crystalline HfO₂ with an oxide layer of 75% Lu and 25% Ca", "family": "dipole layers between amorphous silica and largely crystalline hafnia", "design": {"dopant": "Ca", "codopant": "Lu", "share": 75}, "added_cations_1e14_per_cm2": {"Ca": 1.81, "Lu": 5.44}, "method": "Learned potentials made this structure. NEP89 quenched the two films, and PET-MAD relaxed them, and then, with every mass set to 25 u, melted the middle of the stack at 5000 K, held it at 3200 K for 4.5 ps, cooled it to 1400 K in 9 ps and then to 100 K, and relaxed it. r²SCAN at 500 eV (PAW, Γ point, dipole correction) then relaxed it for up to 12 steps, towards 0.12 eV/Å. Atoms tagged 0 stayed where the potentials put them, and those tagged 2 moved as one body. The undoped stacks' and crystalline oxides' values were calculated beforehand in the DFT code, with the same PAW files. A threshold shift is the vacuum step of a blank, which is the same stack with a layer of HfO₂, less this stack's.", "check_against_measurements": "This method missed its check: for six elements, differences between mean shifts were 0.32 V off, where 0.25 was allowed and predicting no change gives 0.44. That supports a large change's direction, and not its size. The other quantities are unchecked. No measured shift was compared for Ca. No measured shift was compared for Lu.", "limits": "There is no silicon channel, gate metal or fixed charge, and the layer was put at the interface by hand. The potentials have no explicit long-range electrostatics. PET-MAD's energies favour large dipoles more than r²SCAN's do, so it probably exaggerates differences between layers. The slab's free faces can set its gap. The melt's height is fixed by an assumed volume for each oxide, which the added thickness mostly repeats.", "note": "This is one small glass. Its step scatters from glass to glass by 0.6 to 1.2 V, depending on the layer, so only the mean of many is a prediction. A state's shares are as the DFT code divides it among the atoms, and another division would give other shares.", "zero_of_the_shifts": "The blank only adds HfO₂ to HfO₂, which should shift nothing, yet its vacuum step lies 0.26 ± 0.05 V from that of the stack with no layer, for an unknown cause. So the zero of these shifts is unsure by about that much, and those from the blank were mostly more negative than the measured ones.", "threshold_shift_of_all_cells_V": {"mean": -0.442, "standard_error": 0.078, "cells": 128, "mean_from_the_stack_with_no_layer": -0.178}, "r2SCAN": {"vacuum_step_hafnia_less_silica_eV": -0.452, "slab_gap_eV": 4.359, "highest_filled_state_shares": {"O": 0.95, "Si": 0.0, "Hf": 0.04, "Ca": 0.0, "Lu": 0.0}, "lowest_empty_state_shares": {"O": 0.65, "Si": 0.15, "Hf": 0.03, "Ca": 0.08, "Lu": 0.08}, "threshold_shift_V": -0.464, "largest_force_left_eV_per_angstrom": 0.086, "dopants": {"Ca": {"effective_coordination_number": 4.14, "oxygen_bond_angstrom": 2.334, "share_of_its_oxygens_on_Si": 1.0, "share_of_its_oxygens_on_Hf": 0.0}, "Lu": {"effective_coordination_number": 4.89, "oxygen_bond_angstrom": 2.197, "share_of_its_oxygens_on_Si": 0.71, "share_of_its_oxygens_on_Hf": 0.43}}, "Si_O_Si_bridges": 40, "oxygens_on_one_Si": 17, "O_O_bonds": 0}, "structure_from_the_learned_potentials": {"cell_angstrom": [10.5, 10.5, 29.0], "elements": "O O O O O O O O O O Si O O Si O Si O Si Si Si O O Si O Si Si O O O O O O O O O Si Si Si Si O O O O Si Si Si Si O O O O O O Si O Si Si Si O Si Si O O O Si O O O O O O O O O Hf O O Hf O O O O Hf Hf O Hf Hf O O O O O O O Hf Hf Hf O O O Hf O O O O Hf O O O O O Hf Hf O O O O Hf O O O Hf Hf O O Hf Hf O O O Hf O Hf O O Hf Hf O Hf O Hf O O O O Ca O Ca O O O Lu Lu O O O Lu O Lu Lu Lu O O", "tags": "1111110101100110011011001100011111101000000011001010110101000101010000002122121222221111211211111221122111122212122222112121221122222111112122111111111111111111111", "positions_angstrom": [[0.975, 2.044, 11.363], [6.738, 8.744, 15.14], [9.634, 10.321, 10.936], [1.522, 0.284, 9.578], [9.741, 3.696, 10.23], [8.92, 0.135, 15.906], [4.453, 9.65, 6.814], [6.206, 0.583, 16.483], [8.537, 1.467, 6.365], [9.489, 6.052, 11.377], [4.056, 6.743, 15.308], [7.376, 3.233, 5.052], [0.946, 4.693, 7.054], [3.589, 0.358, 12.304], [6.158, 0.216, 10.673], [6.876, 3.673, 8.976], [5.668, 2.308, 6.577], [6.069, 9.19, 11.513], [1.954, 1.739, 10.14], [7.638, 4.477, 6.093], [7.461, 4.776, 10.036], [7.026, 2.13, 9.505], [7.037, 1.801, 5.837], [3.736, 7.984, 8.873], [7.654, 1.153, 15.937], [10.444, 10.303, 9.55], [4.227, 7.091, 6.466], [0.634, 2.072, 6.646], [2.06, 8.692, 6.947], [7.888, 7.893, 18.029], [4.576, 1.077, 13.412], [4.401, 6.51, 10.978], [7.193, 9.936, 12.591], [6.294, 2.764, 12.262], [1.204, 7.266, 12.31], [10.15, 5.696, 7.078], [0.28, 5.928, 12.525], [1.544, 3.213, 7.383], [5.978, 0.838, 9.224], [6.539, 0.26, 5.46], [0.088, 8.867, 8.78], [5.784, 6.479, 8.443], [7.687, 3.846, 7.591], [4.573, 2.698, 7.703], [7.312, 8.618, 13.646], [4.985, 7.242, 9.658], [0.469, 8.68, 7.198], [9.09, 5.178, 5.952], [5.389, 6.214, 16.087], [5.279, 3.87, 8.618], [6.122, 8.308, 10.147], [10.352, 9.984, 6.422], [3.338, 1.408, 11.036], [5.756, 2.219, 13.7], [9.738, 0.863, 8.552], [10.478, 3.261, 11.642], [5.798, 6.813, 6.835], [9.098, 5.17, 10.047], [4.536, 1.378, 8.659], [9.944, 0.983, 6.952], [3.575, 8.362, 7.284], [0.067, 5.681, 14.088], [6.461, 5.6, 6.006], [2.306, 10.013, 12.786], [6.073, 9.755, 6.677], [4.477, 9.464, 11.9], [9.519, 5.755, 8.571], [6.605, 8.215, 6.525], [3.15, 3.108, 7.042], [6.627, 10.364, 8.093], [1.504, 2.949, 8.971], [10.481, 7.232, 6.68], [4.489, 1.407, 22.13], [0.581, 2.709, 17.948], [0.987, 8.128, 23.52], [0.984, 9.382, 21.937], [7.943, 0.1, 18.494], [6.236, 5.543, 22.42], [5.218, 3.478, 14.513], [0.989, 6.656, 22.132], [6.235, 4.169, 23.89], [7.983, 9.384, 21.937], [9.736, 5.545, 22.42], [4.489, 2.876, 23.522], [4.415, 7.908, 18.052], [0.894, 3.87, 19.698], [9.695, 1.258, 18.452], [9.749, 5.289, 20.245], [7.986, 6.659, 22.13], [4.578, 2.642, 17.908], [2.647, 2.788, 19.597], [0.99, 4.13, 21.94], [2.796, 7.968, 20.102], [6.184, 0.061, 20.296], [2.71, 6.653, 18.602], [1.057, 9.332, 19.783], [2.474, 1.816, 17.589], [2.738, 1.729, 23.948], [2.736, 4.17, 23.898], [3.906, 6.001, 13.841], [7.925, 4.095, 19.862], [9.732, 1.73, 23.947], [2.739, 6.98, 23.948], [6.184, 5.349, 20.254], [8.004, 2.223, 17.157], [6.17, 6.608, 18.47], [2.417, 3.46, 16.335], [6.236, 9.42, 23.895], [7.987, 1.412, 22.121], [4.487, 6.658, 22.128], [2.734, 10.457, 20.342], [9.734, 0.294, 22.421], [4.402, 3.85, 19.775], [6.235, 6.978, 23.947], [9.737, 6.98, 23.946], [4.493, 9.383, 21.935], [4.484, 4.131, 21.939], [2.736, 0.294, 22.42], [1.067, 7.848, 18.324], [7.909, 5.372, 18.324], [0.986, 1.407, 22.137], [4.407, 9.216, 19.852], [4.488, 8.128, 23.52], [6.324, 2.824, 19.758], [2.737, 9.421, 23.889], [7.987, 2.878, 23.516], [6.158, 1.208, 18.494], [4.477, 5.265, 18.342], [7.987, 4.136, 21.934], [6.241, 1.727, 23.944], [7.986, 8.128, 23.521], [9.735, 4.172, 23.891], [6.239, 0.291, 22.419], [2.71, 5.262, 20.225], [9.478, 2.765, 19.811], [9.75, 6.642, 18.54], [7.942, 9.149, 19.848], [9.674, 8.089, 19.958], [0.987, 2.88, 23.524], [6.198, 7.998, 19.942], [2.738, 5.542, 22.424], [9.732, 9.421, 23.892], [9.792, 0.095, 20.254], [3.011, 0.587, 16.206], [3.81, 8.277, 14.842], [5.522, 5.102, 12.532], [4.525, 0.03, 18.346], [0.16, 9.303, 12.691], [6.323, 7.778, 12.628], [0.964, 5.317, 18.255], [0.939, 0.22, 18.249], [8.685, 8.497, 16.059], [4.395, 4.131, 16.348], [9.337, 2.678, 12.585], [2.799, 6.22, 16.29], [7.159, 1.608, 14.396], [3.276, 7.736, 12.656], [8.889, 8.329, 13.84], [0.898, 5.205, 15.968], [4.529, 9.738, 16.294], [7.914, 1.418, 11.747], [9.89, 6.733, 16.542], [0.945, 4.513, 12.019]]}, "structure_after_r2SCAN": {"cell_angstrom": [10.5, 10.5, 29.0], "elements": "O O O O O O O O O O Si O O Si O Si O Si Si Si O O Si O Si Si O O O O O O O O O Si Si Si Si O O O O Si Si Si Si O O O O O O Si O Si Si Si O Si Si O O O Si O O O O O O O O O Hf O O Hf O O O O Hf Hf O Hf Hf O O O O O O O Hf Hf Hf O O O Hf O O O O Hf O O O O O Hf Hf O O O O Hf O O O Hf Hf O O Hf Hf O O O Hf O Hf O O Hf Hf O Hf O Hf O O O O Ca O Ca O O O Lu Lu O O O Lu O Lu Lu Lu O O", "tags": "1111110101100110011011001100011111101000000011001010110101000101010000002122121222221111211211111221122111122212122222112121221122222111112122111111111111111111111", "positions_angstrom": [[0.931, 2.164, 11.406], [6.441, 8.876, 15.093], [9.546, 10.308, 10.94], [1.438, 0.309, 9.65], [9.692, 3.74, 10.233], [8.292, 0.567, 16.064], [4.453, 9.65, 6.814], [5.404, 0.814, 16.182], [8.537, 1.467, 6.365], [9.316, 6.175, 11.246], [3.397, 6.891, 15.188], [7.376, 3.233, 5.052], [0.946, 4.693, 7.054], [3.434, 0.375, 12.181], [6.084, 0.239, 10.674], [6.876, 3.673, 8.976], [5.668, 2.308, 6.577], [5.978, 9.224, 11.507], [1.852, 1.784, 10.153], [7.638, 4.477, 6.093], [7.41, 4.793, 10.013], [7.017, 2.136, 9.529], [7.037, 1.801, 5.837], [3.736, 7.984, 8.873], [6.906, 1.408, 15.894], [10.379, 10.286, 9.575], [4.227, 7.091, 6.466], [0.634, 2.072, 6.646], [2.06, 8.692, 6.947], [7.073, 8.006, 17.835], [4.269, 1.123, 13.388], [4.335, 6.552, 10.957], [7.007, 10.049, 12.623], [5.938, 2.919, 12.196], [0.936, 7.376, 12.277], [10.15, 5.696, 7.078], [-0.015, 6.061, 12.442], [1.544, 3.213, 7.383], [5.978, 0.838, 9.224], [6.539, 0.26, 5.46], [0.088, 8.867, 8.78], [5.784, 6.479, 8.443], [7.687, 3.846, 7.591], [4.573, 2.698, 7.703], [7.143, 8.75, 13.67], [4.98, 7.25, 9.649], [0.469, 8.68, 7.198], [9.09, 5.178, 5.952], [4.684, 6.383, 16.05], [5.279, 3.87, 8.618], [6.083, 8.341, 10.142], [10.352, 9.984, 6.422], [3.271, 1.468, 10.962], [5.319, 2.387, 13.604], [9.738, 0.863, 8.552], [10.368, 3.327, 11.673], [5.798, 6.813, 6.835], [9.022, 5.191, 10.001], [4.536, 1.378, 8.659], [9.944, 0.983, 6.952], [3.575, 8.362, 7.284], [-0.566, 5.868, 13.909], [6.461, 5.6, 6.006], [2.14, 10.029, 12.587], [6.073, 9.755, 6.677], [4.373, 9.504, 11.851], [9.519, 5.755, 8.571], [6.605, 8.215, 6.525], [3.15, 3.108, 7.042], [6.627, 10.364, 8.093], [1.504, 2.949, 8.971], [10.481, 7.232, 6.68], [3.518, 1.546, 21.844], [-0.344, 2.852, 17.656], [0.016, 8.267, 23.233], [0.013, 9.521, 21.65], [6.986, 0.221, 18.254], [5.264, 5.683, 22.133], [4.692, 3.61, 14.403], [0.018, 6.796, 21.846], [5.264, 4.308, 23.603], [7.012, 9.523, 21.65], [8.765, 5.684, 22.133], [3.517, 3.016, 23.235], [3.439, 8.04, 17.814], [-0.043, 3.985, 19.456], [8.787, 1.377, 18.186], [8.791, 5.393, 19.983], [7.015, 6.798, 21.843], [3.65, 2.763, 17.64], [1.701, 2.922, 19.314], [0.018, 4.27, 21.653], [1.825, 8.11, 19.85], [5.191, 0.201, 20.015], [1.79, 6.805, 18.364], [0.116, 9.456, 19.516], [1.525, 1.936, 17.323], [1.767, 1.868, 23.661], [1.765, 4.309, 23.612], [3.505, 6.131, 13.727], [6.973, 4.171, 19.577], [8.76, 1.869, 23.66], [1.767, 7.119, 23.661], [5.234, 5.476, 19.963], [6.998, 2.49, 17.138], [5.264, 6.729, 18.176], [1.556, 3.592, 16.07], [5.265, 9.559, 23.609], [7.016, 1.551, 21.835], [3.515, 6.798, 21.842], [1.789, 10.607, 20.038], [8.763, 0.433, 22.134], [3.45, 3.998, 19.526], [5.264, 7.117, 23.66], [8.765, 7.119, 23.659], [3.521, 9.522, 21.648], [3.512, 4.271, 21.652], [1.765, 0.433, 22.133], [0.108, 8.016, 18.012], [6.98, 5.48, 18.07], [0.014, 1.546, 21.85], [3.456, 9.364, 19.55], [3.517, 8.267, 23.233], [5.341, 2.944, 19.551], [1.766, 9.56, 23.602], [7.015, 3.017, 23.229], [5.222, 1.365, 18.277], [3.512, 5.387, 18.085], [7.015, 4.275, 21.647], [5.27, 1.866, 23.658], [7.014, 8.268, 23.234], [8.764, 4.311, 23.605], [5.268, 0.431, 22.133], [1.776, 5.397, 19.978], [8.568, 2.9, 19.56], [8.804, 6.712, 18.352], [7.013, 9.257, 19.586], [8.768, 8.201, 19.742], [0.015, 3.019, 23.238], [5.254, 8.158, 19.626], [1.766, 5.681, 22.138], [8.76, 9.56, 23.606], [8.857, 0.218, 19.959], [2.017, 0.77, 15.837], [3.223, 8.408, 14.66], [5.318, 5.294, 12.639], [3.59, 0.184, 18.009], [-0.014, 9.464, 12.785], [6.275, 7.839, 12.603], [0.089, 5.453, 18.046], [0.031, 0.343, 17.964], [8.28, 8.778, 16.144], [3.526, 4.252, 16.116], [9.2, 2.726, 12.583], [2.047, 6.327, 15.989], [6.744, 1.853, 14.304], [3.004, 7.811, 12.446], [8.724, 8.642, 13.972], [0.081, 5.29, 15.798], [3.641, 10.085, 15.944], [7.623, 1.572, 11.881], [9.009, 6.751, 16.352], [0.737, 4.637, 12.098]]}, "run_times": ["melt and quench of 2 cells with the learned potential PET-MAD, 64 runs (163 atoms): 2,431 to 6,362 s each on 4 vCPUs (AMD EPYC, Intel Xeon).", "r²SCAN relaxation, 128 runs (163 atoms): 152 to 1,458 s each on 16 vCPUs (AMD EPYC, Intel Xeon).", "HSE06 single point, 4 runs (163 atoms): 861 to 1,273 s each on 16 vCPUs (AMD EPYC, Intel Xeon)."]}